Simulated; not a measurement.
{"formula": "Zn(OH)2", "space_group": "P2_12_12_1", "property": "quasiparticle band gap", "method": {"name": "G₀W₀ from r²SCAN with the DFT code's correction for the incomplete basis and the self-energy's off-diagonal terms, without phonons or spin–orbit coupling, but for the values that name the coupling", "program": "The DFT code, with the basis correction and the off-diagonal terms from", "known_error": "In our tests on 8 compounds of Zn, G₀W₀ from r²SCAN with the basis correction and the self-energy's diagonal alone missed 4 measured band gaps by 0.3 eV on average (by 11% in the median) and by 0.6 at worst, and was too wide in 3 and too narrow in 1. It lay from 0.13 eV below to 1.20 eV above the 4 measured optical gaps, which excitons can lower, and differed from them by 18% in the median. Spin–orbit coupling was included in those tests. This record also has the off-diagonal terms, which usually narrow the gaps of Zn's oxides. With them and with spin–orbit coupling, in 3 compounds of Zn, G₀W₀ from r²SCAN missed 3 measured band gaps by 0.2 eV on average (by 9% in the median) and by 0.3 at worst, and was too wide in 2 and too narrow in 1."}, "notes": ["For the gap with spin–orbit coupling, each band edge is moved as the coupling moves it in r²SCAN.", "Excitons absorb light below this gap: by some tens of meV in a covalent semiconductor, by up to several tenths of an eV in an oxide, and by 1 to 4 eV where molecular ions or separate groups, such as NO₂⁻ or VO₄³⁻, hold them.", "Coordinates of k are in the reciprocal axes of the conventional cell."], "caution": "Some of these results are doubtful; see the notes after them.", "structure": {"cell": {"a": 4.834, "b": 5.075, "c": 8.533}, "sites": [["Zn", "4a", 0.0717, 0.1471, 0.1238], ["O", "4a", 0.1155, 0.6176, 0.5789], ["O", "4a", 0.1759, 0.8175, 0.2238], ["H", "4a", 0.0325, 0.1391, 0.8427], ["H", "4a", 0.2487, 0.68, 0.1537]], "relaxed_in": "r²SCAN", "starting_structure": "a measured one, of the deuterated compound, from the Crystallography Open Database"}, "values": {"band_gap_eV": 6.37, "gap_type": "direct, or nearly so", "valence_top_at": "Γ", "conduction_bottom_at": "Γ", "least_direct_gap_eV": 6.37, "numerical_error_eV": 0.29, "quasiparticle_weight_at_valence_top": 0.79, "quasiparticle_weight_at_conduction_bottom": 0.86, "gap_between_the_same_states_in_r²SCAN_eV": 3.43, "gap_between_the_same_states_with_bare_exchange_eV": 13.8, "band_gap_with_spin_orbit_eV": 6.37, "least_direct_gap_with_spin_orbit_eV": 6.37}, "ground_state": {"method": "r²SCAN", "program": "dft", "energy_above_hull_meV_per_atom": 0, "band_gap_eV": 3.43, "magnetic_order": "none"}, "notes_on_the_results": {"notes": ["Other k-points, in another valley or along a flat band, lie so near an edge in energy that whether the gap is direct is too close to tell. Taken at face value, the valence band is 0.01 eV lower at a point near k = (0.2, 0, 0) than at Γ.", "On 32 k-points, with the screening and the empty bands cut off at 100 eV, G₀W₀'s gap is an unconverged 5.78 eV between the two states that form the edges with the basis correction, but before the bands mix. Extrapolating the mesh, from 16 and 32 points, changes that by −0.01 eV. The DFT code's own correction for the incomplete basis, taken from two further runs on that finer mesh, one without it and one with it and with the program's own choice of bands and screening cutoff, changes it by +0.73 eV. The self-energy's off-diagonal terms, which let the bands mix, are from one more run on that mesh, and change the gap by −0.13 eV. The numerical error is about ±0.29 eV, mostly from the basis. The basis's share of that error isn't measured for this crystal, but is taken as 40% of the correction, and at least 0.25 eV. That of the mixing isn't estimated, and is left out.", "Where r²SCAN mixes Zn's filled 3d levels into the valence top, the off-diagonal terms can undo part of that and raise the top, though no second code has checked by how much.", "The weights Z, the gaps between the same states and any remark on the bands' order are for the states before they mix.", "The compact d levels of Zn converge very slowly with the basis in GW, so where they form a band edge, the gap rests on the DFT code's correction for that basis, and may be off by a few tenths of an eV. Its accuracy isn't established for Zn, where the error may be larger.", "Spin–orbit coupling changes r²SCAN's gap by under 0.02 eV.", "The quasiparticle equation is linearised, but for the off-diagonal terms' effect, which is the difference between its roots with and without them. The weights Z are from the runs without the basis correction.", "The DFT code gives the quasiparticle levels and their correction for the basis, and our own scripts extrapolate them in k-points and interpolate them onto a denser mesh of k-points."]}, "run_times": {"this_property": ["G₀W₀@r²SCAN quasiparticle energies with their ground state (20 atoms, 16 k-points, 527 bands, 100 eV screening cutoff): 48 s on 4 vCPUs (Intel Xeon).", "G₀W₀@r²SCAN quasiparticle energies with their ground state (20 atoms, 32 k-points, 527 bands, 100 eV screening cutoff): 28 s on 16 vCPUs (AMD EPYC).", "r²SCAN single point with band energies (20 atoms, 48 k-points, bands at 8 k-points): 12 s on 4 vCPUs (Intel Xeon).", "G₀W₀@r²SCAN quasiparticle energies without the basis correction, with their ground state (20 atoms, 32 k-points, 527 bands, 100 eV screening cutoff): 2.9 min on 4 vCPUs (Intel Xeon).", "G₀W₀@r²SCAN quasiparticle energies with the basis correction, with their ground state (20 atoms, 32 k-points, 329 bands, 100 eV screening cutoff): 3.1 min on 4 vCPUs (Intel Xeon).", "G₀W₀@r²SCAN quasiparticle energies with the basis correction and off-diagonal terms, with their ground state (20 atoms, 32 k-points, 329 bands, 100 eV screening cutoff): 96 s on 4 vCPUs (Intel Xeon).", "r²SCAN+SOC single point with band energies (20 atoms, 48 k-points, with a search for the band edges over many further k-points): 9 s on 16 vCPUs (AMD EPYC).", "Together these used 45 vCPU-minutes."]}}